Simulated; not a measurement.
{"series": "A molecule breaks one of its bonds on a bare surface (the etchant: CH₂F₂)", "what_changes": "the surface and its site", "about": "These values are gathered from the members' own records, and the series may have further members that aren't given here. A pair of members is compared in the methods that have both. The methods disagree on it if two put it in opposite orders, each by more than any stated margin, and it's otherwise too close to tell if one is within that margin. Signs are counted likewise. A percentage is null where the mean size is within the margin. Agreement between methods doesn't show that they're right.", "quantities": [{"quantity": "the barrier from the lowest earlier minimum on the surface to the saddle, in eV"}, {"quantity": "the largest rise on the whole way from the reactants to the products, any desorption included, in eV"}, {"quantity": "the saddle's energy from the gas, in eV"}, {"quantity": "the adsorption energy, in eV", "methods_and_checks": ["Plane-wave PAW DFT on slabs in VASP 6.6.1, with no zero-point terms. A learned potential proposed the structures, r²SCAN+rVV10 converged them, and any other method is a single point on those. This sort of step hasn't been checked against measurements. Where 17 saddles from the same search were set against experiments, mostly for small molecules on silicon and metals, r²SCAN+rVV10's energy from the gas was off by 0.38 eV on average (70% of their mean size), and too low in 16. These checks, and any counts of repeated searches, are from calculations in our DFT code, another code. The quickest 26 of 28 steps that were searched afresh in both codes had the same sort of outcome, though in one a search found only a part of the path. Their r²SCAN+rVV10 barriers and other energies differed by a mean 0.018 eV (under 2%), and by at most 0.05 eV but for two reaction energies (0.13 and 0.28 eV), whose searches probably found different products. The other 2 weren't compared. RPBE has no dispersion term, so can put a state that dispersion binds, as it does a large adsorbed molecule, far too high. The methods' agreement is therefore also counted without it."], "members": [{"member": "bare AlN(10-10)", "note": "Its own record lists a doubt. The path's own product is bonded to its own periodic image, in a chain along the surface. ", "HSE06-D3(BJ)": -0.87, "rev-vdW-DF2": -0.82, "RPBE": -0.16}, {"member": "bare Cu₂O(111)", "note": "Its own record lists a doubt. Its path starts after some of the surface's atoms have changed their bonds, whose barrier wasn't calculated.", "r²SCAN+rVV10": -0.41, "HSE06-D3(BJ)": -0.37, "rev-vdW-DF2": -0.3, "RPBE": 0.14}, {"member": "bare GaAs(110)", "r²SCAN+rVV10": -0.38, "HSE06-D3(BJ)": -0.32, "rev-vdW-DF2": -0.27, "RPBE": 0.12}, {"member": "bare GaN(10-10)", "r²SCAN+rVV10": -0.72, "HSE06-D3(BJ)": -0.58, "rev-vdW-DF2": -0.53, "RPBE": 0.04}, {"member": "bare GaSb(110)", "r²SCAN+rVV10": -0.33, "HSE06-D3(BJ)": -0.3, "rev-vdW-DF2": -0.25, "RPBE": 0.11}, {"member": "bare Ge(100), with buckled dimers (p(2×2))", "note": "Its own record lists a doubt.", "r²SCAN+rVV10": -0.33, "HSE06-D3(BJ)": -0.28, "rev-vdW-DF2": -0.26, "RPBE": 0.17}, {"member": "bare Ge(111), with adatoms and rest atoms (2×2)", "note": "Its own record lists a doubt.", "r²SCAN+rVV10": -0.21, "HSE06-D3(BJ)": -0.23, "rev-vdW-DF2": -0.2, "RPBE": 0.09}, {"member": "bare InAs(110)", "r²SCAN+rVV10": -0.38, "HSE06-D3(BJ)": -0.33, "rev-vdW-DF2": -0.29, "RPBE": 0.06}, {"member": "bare In₀.₅Ga₀.₅As(110)", "note": "Its own record lists a doubt.", "r²SCAN+rVV10": -0.41, "HSE06-D3(BJ)": -0.36, "rev-vdW-DF2": -0.3, "RPBE": 0.07}, {"member": "bare MgO(100)", "r²SCAN+rVV10": -0.45, "HSE06-D3(BJ)": -0.37, "rev-vdW-DF2": -0.31, "RPBE": 0.15}, {"member": "bare Si(100), with buckled dimers (p(2×2))", "note": "Its own record lists a doubt.", "r²SCAN+rVV10": -0.29, "HSE06-D3(BJ)": -0.22, "rev-vdW-DF2": -0.24, "RPBE": 0.21}, {"member": "bare Si₀.₅Ge₀.₅(100), with buckled dimers (p(2×2))", "note": "Its own record lists a doubt.", "r²SCAN+rVV10": -0.29, "HSE06-D3(BJ)": -0.26, "rev-vdW-DF2": -0.23, "RPBE": 0.18}, {"member": "bare amorphous Al₂O₃", "note": "Its own record lists a doubt.", "r²SCAN+rVV10": -0.8, "rev-vdW-DF2": -0.67, "RPBE": -0.23}, {"member": "bare amorphous InGaZnO₄", "note": "Its own record lists a doubt.", "r²SCAN+rVV10": -0.88, "HSE06-D3(BJ)": -0.73, "rev-vdW-DF2": -0.67, "RPBE": -0.11}, {"member": "bare anatase TiO₂(101)", "r²SCAN+rVV10": -0.59, "HSE06-D3(BJ)": -0.51, "rev-vdW-DF2": -0.46, "RPBE": 0.05}, {"member": "bare bixbyite In₂O₃(111)", "r²SCAN+rVV10": -0.74, "HSE06-D3(BJ)": -0.59, "rev-vdW-DF2": -0.56, "RPBE": -0.01}, {"member": "bare bixbyite Y₂O₃(111)", "r²SCAN+rVV10": -0.9, "HSE06-D3(BJ)": -0.79, "rev-vdW-DF2": -0.76, "RPBE": -0.21}, {"member": "bare hexagonal La₂O₃(0001)", "note": "Its own record lists a doubt.", "r²SCAN+rVV10": -0.44, "HSE06-D3(BJ)": -0.38, "rev-vdW-DF2": -0.34, "RPBE": 0.12}, {"member": "bare monoclinic ZrO₂(-111)", "r²SCAN+rVV10": -0.84, "HSE06-D3(BJ)": -0.69, "rev-vdW-DF2": -0.67, "RPBE": 0.05}, {"member": "bare rutile GeO₂(110)", "note": "Its own record lists a doubt.", "r²SCAN+rVV10": -0.85, "HSE06-D3(BJ)": -0.63, "rev-vdW-DF2": -0.63, "RPBE": 0.14}, {"member": "bare rutile SnO₂(110)", "note": "Its own record lists a doubt.", "r²SCAN+rVV10": -0.98, "HSE06-D3(BJ)": -0.78, "rev-vdW-DF2": -0.72, "RPBE": -0.02}, {"member": "bare wurtzite ZnO(10-10)", "r²SCAN+rVV10": -0.72, "HSE06-D3(BJ)": -0.56, "rev-vdW-DF2": -0.52, "RPBE": 0.03}, {"member": "bare α-Al₂O₃(0001)", "r²SCAN+rVV10": -0.96, "HSE06-D3(BJ)": -0.85, "rev-vdW-DF2": -0.8, "RPBE": -0.31}, {"member": "bare α-Al₂O₃(1-102)", "r²SCAN+rVV10": -0.99, "HSE06-D3(BJ)": -0.79, "rev-vdW-DF2": -0.78, "RPBE": -0.01}, {"member": "bare β-Ga₂O₃(010)", "r²SCAN+rVV10": -0.88, "HSE06-D3(BJ)": -0.67, "rev-vdW-DF2": -0.62, "RPBE": 0.01}, {"member": "bare β-Si₃N₄(0001)", "note": "Its own record lists a doubt.", "r²SCAN+rVV10": -1.14, "HSE06-D3(BJ)": -1.01, "rev-vdW-DF2": -0.94, "RPBE": -0.27}]}, {"quantity": "the reaction energy, in eV", "methods_and_checks": ["Plane-wave PAW DFT on slabs in VASP 6.6.1, with no zero-point terms. A learned potential proposed the structures, r²SCAN+rVV10 converged them, and any other method is a single point on those. This sort of step hasn't been checked against measurements. Where 17 saddles from the same search were set against experiments, mostly for small molecules on silicon and metals, r²SCAN+rVV10's energy from the gas was off by 0.38 eV on average (70% of their mean size), and too low in 16. These checks, and any counts of repeated searches, are from calculations in our DFT code, another code. The quickest 26 of 28 steps that were searched afresh in both codes had the same sort of outcome, though in one a search found only a part of the path. Their r²SCAN+rVV10 barriers and other energies differed by a mean 0.018 eV (under 2%), and by at most 0.05 eV but for two reaction energies (0.13 and 0.28 eV), whose searches probably found different products. The other 2 weren't compared. RPBE has no dispersion term, so can put a state that dispersion binds, as it does a large adsorbed molecule, far too high. The methods' agreement is therefore also counted without it. A member's note names its product. In a plain one just one of the gas's bonds has parted, no halogen has taken the site of one of the surface's anions, and no two of those have bonded. A product that has reacted further can lie far lower, and so doesn't compare with plain ones."]}]}